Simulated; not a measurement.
{"formula": "BaSn2O3", "space_group": "C2", "property": "Mössbauer parameters", "of": {"nucleus": "119Sn"}, "method": {"name": "r²SCAN", "program": "dft", "known_error": "In our tests its isomer shifts missed 27 measured ones by 0.12 mm/s on average, and its splittings were typically a quarter off, and too large for tin(II)."}, "notes": ["The parameters are for atoms at rest. Velocities are for the γ ray of 23.87 keV. The splitting has the sign of eQVzz, for the excited level's tabulated quadrupole moment Q of −132 mb (Stone, IAEA, INDC(NDS)-0833, 2021). A site's number counts its element's sites in the structure's order.", "The isomer shift is against CaSnO₃ or SnO₂, from the density at the nucleus by a straight line that is fitted to the measured shifts of 27 sites. How well it ranks similar crystals hasn't been tested.", "Spin–orbit coupling is left out, which can move the gradients at and beside Sn. In our tests it moved some heavy elements' by next to nothing, and Bi's in Bi₂Se₃ by over half.", "The remaining notes are on the crystal's structure and ground state.", "The gap in r²SCAN is typically 20 to 30% too narrow, by our tests."], "caution": "The crystal's structure or ground state is in some doubt; see the notes after the results.", "values": {"sites": {"Sn1": {"isomer_shift_mm_per_s": 2.22, "quadrupole_splitting_mm_per_s": 2.27, "Vzz_1e21_V_per_m2": -26.1, "asymmetry": 0.56, "Vzz_axis": "at 63° to its shortest bond (to O)"}, "Sn2": {"isomer_shift_mm_per_s": 2.34, "quadrupole_splitting_mm_per_s": 2.43, "Vzz_1e21_V_per_m2": -28.5, "asymmetry": 0.44, "Vzz_axis": "at 57° to its shortest bond (to O)"}}, "mean_isomer_shift_mm_per_s": 2.28}, "structure": {"cell": {"a": 10.731, "b": 5.851, "c": 8.148, "beta": 92.01}, "sites": [["Ba", "2a", 0, 0, 0], ["Ba", "2b", 0, -0.0066, 0.5], ["Sn", "4c", 0.1772, 0.5013, 0.7225], ["Sn", "4c", 0.1781, 0.4699, 0.1982], ["O", "4c", 0.1396, 0.8496, 0.7587], ["O", "4c", 0.1401, 0.1289, 0.2627], ["O", "4c", 0.163, 0.3767, 0.9549]], "relaxed_in": "r²SCAN", "starting_structure": "a calculated one from the Open Quantum Materials Database"}, "ground_state": {"method": "r²SCAN", "program": "dft", "energy_above_hull_meV_per_atom": 92, "magnetic_order": "none"}, "notes_on_the_results": {"notes": ["By Löwdin's projections, Sn1's valence shell holds 1.43 s and 1.68 p electrons, of which the p orbital along the axis of Vzz holds 0.80 electrons, and the two across it 0.44 each on average; Sn2's valence shell holds 1.45 s and 1.64 p electrons, of which the p orbital along the axis of Vzz holds 0.78 electrons, and the two across it 0.43 each on average. These counts move charge from anions to cations, so they compare only between sites with like neighbours, and to about 0.03 electron. In our tests such counts followed large changes of a gradient, but not always those of about 10%. In a few test crystals an s electron was worth about +3.6 mm/s of shift, and a p electron −0.4.", "The remaining notes are on the crystal's structure and ground state.", "Another structure of this formula, one from OQMD in space group C2/c, lies 8 meV per atom below the crystal."]}, "run_times": {"this_property": ["r²SCAN single point with electric field gradients (12 atoms, 160 k-points): 26 s on 4 vCPUs (AMD EPYC).", "r²SCAN single point (12 atoms, 160 k-points): 31 s on 4 vCPUs (AMD EPYC).", "Together these used 3.8 vCPU-minutes."]}}